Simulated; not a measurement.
{"formula": "Cr2TiTe6", "space_group": "C2/m", "property": "band gap", "method": {"name": "HSE06, without phonons or spin–orbit coupling", "program": "dft", "known_error": "In our tests HSE06 left no gap in two magnets that are measured to have one of about 1 eV or more."}, "notes": ["The calculation keeps the crystal's symmetry, so it could miss a gap that needs orbitals or charges to order, or atoms to pair.", "The remaining notes are on the crystal's structure and ground state.", "r²SCAN+rVV10 can give a metal moments that are too large, or that the real one lacks, and can choose the wrong order."], "structure": {"cell": {"a": 13.484, "b": 3.772, "c": 10.883, "beta": 118.06}, "sites": [["Cr", "4i", 0.3402, 0, 0.6754], ["Ti", "2a", 0, 0, 0], ["Te", "4i", -0.0013, 0, 0.253], ["Te", "4i", 0.3242, 0, 0.4187], ["Te", "4i", 0.3319, 0, 0.9191]], "relaxed_in": "r²SCAN+rVV10", "starting_structure": "a calculated one from the Alexandria database"}, "values": {"band_gap_eV": 0.0}, "ground_state": {"method": "r²SCAN+rVV10", "program": "dft", "energy_above_hull_meV_per_atom": 22, "band_gap_eV": 0.0, "band_gap_with_spin_orbit_eV": 0.0, "magnetic_order": "ferromagnetic"}, "notes_on_the_results": {"notes": ["Neither spin has a gap at the Fermi level in HSE06."]}, "run_times": {"this_property": ["HSE06 single point with band energies, 2 runs (9 atoms, 81 k-points, bands at 11 k-points, spin-polarised): 59 to 71 s each on 16 vCPUs (AMD EPYC).", "PBEsol+U single point, 6 runs (9 atoms, 16 k-points, spin-polarised): 6 to 13 s each on 4 vCPUs (AMD EPYC), summing to 62 s.", "PBEsol+U search for the lowest filling of the orbitals (9 atoms, 16 k-points, spin-polarised, light settings): 6 s on 4 vCPUs (AMD EPYC).", "Together these used 39 vCPU-minutes."]}}